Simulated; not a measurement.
{"formula": "La2S3", "space_group": "Pnma", "property": "doping limits", "method": {"name": "r²SCAN+rVV10 supercells of the charged native defects, at one k-point, corrected for their size, and set against HSE06's band edges", "program": "VASP 6.6.1, with our DFT code for the band edges and the permittivity, and pydefect 0.10.1 for the correction", "known_error": "Where two crystals' limits differed by 0.75 eV or more, the one with the lower value had reached the higher measured carrier density in 26 of 26 p-type pairs, mostly against three oxides, and 36 of 47 n-type ones, and in wide gaps the limits can be too hopeful by 0.7 eV or more."}, "notes": ["The limits are from vacancies of La and S; interstitial La and S; the antisites S on La and La on S. Net charges are in brackets, with any spin. With its electrons paired, each is taken at its usual charges, or, if it has none, at growing charges of both signs, up to one that is too great for it, and beyond 4 only as far as its ions' full charges lead. Unpaired electrons are tried where one of those states has a level for them. A listed state needn't be the defect's stable one anywhere in the gap, and at a high charge may include carriers that the host traps beside it. The supercell has 80 atoms, and its images lie 11.2 Å apart. There, at one mean-value k-point, away from Γ, VASP relaxed 77 defect structures with PBEsol, and then, with r²SCAN+rVV10, each defect's best at each charge that it held. A relaxation stops, often at its first step in the second functional, once it is predicted to gain under 4 meV more in the first or 8 meV in the second, and that gain is counted. One that runs out of steps may have up to 50 meV left. The size correction (after Kumagai and Oba) uses a static permittivity of 18 to 20 by axis.", "A limit is the Fermi level at which the first of these native defects costs nothing, and says nothing of whether a dopant dissolves or is shallow.", "The remaining notes are on the crystal's structure and ground state.", "The gap in r²SCAN+rVV10 is typically 20 to 30% too narrow, by our tests."], "caution": "The crystal's structure or ground state is in some doubt; see the notes after the results.", "structure": {"cell": {"a": 7.587, "b": 4.15, "c": 15.844}, "sites": [["La", "4c", 0.145, 0.25, 0.2045], ["La", "4c", 0.2645, 0.25, 0.9558], ["S", "4c", 0.0103, 0.25, 0.3903], ["S", "4c", 0.1462, 0.25, 0.7802], ["S", "4c", 0.3714, 0.25, 0.567]], "relaxed_in": "r²SCAN+rVV10", "starting_structure": "a measured one from the Crystallography Open Database"}, "values": {"host_band_gap_eV": 1.73, "p_type_limit_above_valence_band_eV": 0.16, "n_type_limit_below_conduction_band_eV": -1.38, "growth_for_these_limits": "the best for each doping"}, "ground_state": {"method": "r²SCAN+rVV10", "program": "our DFT code", "energy_above_hull_meV_per_atom": 0, "magnetic_order": "none"}, "notes_on_the_results": {"notes": ["Aligned by the mean electrostatic potential, HSE06's valence-band top lies 0.32 eV below r²SCAN+rVV10's, and its conduction-band bottom 0.12 eV above r²SCAN+rVV10's, whose gap is 1.29 eV with the supercell's settings. The chemical potentials are bounded by the crystal's competing phases, calculated in our DFT code with r²SCAN+rVV10 at 0 K. Any lower form of its own formula is ignored.", "p-type limit: 0.16 eV, counted from the valence-band top into the gap. With the Fermi level there, the S vacancy (2+) costs nothing. By HSE06's edges that is too near the edge to tell whether p-type doping is hindered. This is in the growth that favours p-type doping most, with chemical potentials, counted from the elements at 0 K, of −5.73 eV for La and −0.41 eV for S, in equilibrium with solid La₁₀S₁₉ from the Materials Project.", "In that growth, with the Fermi level at the valence-band top, the formation energies, in the order in which the donors would pin it, are −0.32 eV for the S vacancy (2+), 2.27 eV for La on S (5+), 2.02 eV for interstitial La (3+), 3.29 eV for La on S (4+, spin 1/2), 2.59 eV for S on La (3+), 1.81 eV for S on La (2+, spin 1/2), 4.65 eV for La on S (3+, spin 1), 2.12 eV for S on La (+), 6.67 eV for La on S (2+, spin 1/2) and 8.50 eV for La on S (+). Where a defect costs more at a greater charge, by these energies it never takes that charge with the Fermi level in the gap. Around the S vacancy (2+), its 5 nearest La (at first 2.91 to 3.01 Å away) move about 0.2 Å outwards, and its nearest S (at first 3.20 Å away) moves about 0.4 Å inwards.", "n-type limit: −1.38 eV, counted from the conduction-band bottom into the gap, and so inside the band. Only with the Fermi level there would the La vacancy (3−) cost nothing. This is in the growth that favours n-type doping most, with chemical potentials, counted from the elements at 0 K, of −2.10 eV for La and −2.83 eV for S, in equilibrium with solid LaS from the Materials Project.", "In that growth, with the Fermi level at the conduction-band bottom, the formation energies, in the order in which the acceptors would pin it, are 4.15 eV for the La vacancy (3−), 3.92 eV for interstitial S (2−), 7.58 eV for S on La (3−), 5.59 eV for the La vacancy (2−, spin 1/2), 8.23 eV for S on La (2−, spin 1/2), 4.39 eV for interstitial S (−, spin 1/2) and 7.95 eV for S on La (−). Where a defect costs more at a greater charge, by these energies it never takes that charge with the Fermi level in the gap. Around the La vacancy (3−), its 8 nearest S (at first 2.87 to 3.15 Å away) move about 0.1 Å outwards.", "The S vacancy (2−), the S vacancy (−), S on La (5−), S on La (4−) and La on S (−) are left out, since each doesn't hold that charge here, and gives electrons to the conduction band or to distant atoms. Whether a defect holds a charge was tested only in PBEsol or r²SCAN, so a state that is left out might be held with the Fermi level between r²SCAN's band edge and HSE06's. The n-type limit lies beyond r²SCAN's own band edge, so such a state could pin the Fermi level sooner. A hole or an electron in a wide orbital that is made of a band's own states is taken to move with that band's edge from r²SCAN to HSE06. The formation energies above include that change, which is 0.65 eV for S on La (3+), 0.12 eV for La on S (2+, spin 1/2) and 0.32 eV for the La vacancy (2−, spin 1/2). Far inside a band, a charge state that wasn't calculated can form first. So may one that the defect doesn't hold at the band's edge. Such a limit can therefore be too hopeful, by up to about 1 eV.", "The remaining notes are on the crystal's structure and ground state.", "Learned potentials relaxed some other structures of this formula and put them higher, and DFT didn't calculate them, so one may still be lower."]}, "run_times": {"this_property": ["Our DFT code, r²SCAN single point, 2 runs (20 atoms): 29 s (24 k-points) and 52 s (80 k-points) on 4 vCPUs (AMD EPYC).", "Our DFT code, r²SCAN single point with band energies (20 atoms, 24 k-points, bands at 44 k-points): 15 s on 16 vCPUs (AMD EPYC).", "Our DFT code, r²SCAN single point with band energies (20 atoms, 24 k-points, bands at 4 k-points): 21 s on 4 vCPUs (AMD EPYC).", "Our DFT code, HSE06 single point with band energies (20 atoms, 30 k-points, bands at 1 k-point): 2.1 min on 32 vCPUs (AMD EPYC).", "Our DFT code, r²SCAN single point with band energies (20 atoms, 40 k-points, bands at 4 k-points): 22 s on 4 vCPUs (AMD EPYC).", "Our DFT code, r²SCAN DFPT Γ-point phonons, permittivity and Born charges with their ground state (20 atoms, 40 k-points, further k-points of its own for the field's response): 1.7 min on 16 vCPUs (AMD EPYC).", "pydefect, finite-size charge corrections, 95 runs: 2 to 3 s each on 4 vCPUs, summing to 3.5 min.", "Its runs, timed or not, include those on the perfect crystal, and any on an element, but not those behind its hull of competing phases."]}}